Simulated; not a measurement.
{"formula": "LaCuSnS3", "space_group": "Pnma", "property": "relaxed structure and formation energy", "method": {"name": "r²SCAN", "program": "dft", "known_error": "On compounds other than oxides and halides in our tests, it missed measured formation enthalpies by 0.06 eV per atom and volumes by 1.6% on average. Its competing phases and elements may have used any of our builds. Put on one zero, their energies agreed within 0.13 meV per atom in nine of ten, but about one magnetic run in fifty ended in another state."}, "notes": ["A learned potential took the relaxation's first steps, and DFT finished it. No distortion of lower symmetry was looked for, except any that an order of spins or orbitals brings, so the crystal may be unstable against one.", "The values with spin–orbit coupling rest on a further run, with no atom moved. All the others leave it out.", "The hull is built from a list of measured and predicted phases of these elements, in the same method. Most of those were relaxed by a learned potential and then loosely by DFT, which in a few left the potential's cell as it was.", "In our tests the cohesive energies of 22 transition metals missed by 0.4 eV per atom on average, and a compound carries its elements' errors in proportion.", "A label such as S1 counts that element's sites, in the structure's order.", "Our list of phases has no other structure of this formula, so none was compared.", "r²SCAN puts Cu's and Ag's filled d levels too high, so such a compound's gap is typically 0.6 to 1.1 eV too narrow, and can close."], "structure": {"cell": {"a": 11.196, "b": 4.152, "c": 11.456}, "sites": [["La", "4c", 0.0132, 0.25, 0.177], ["Cu", "4c", 0.25, 0.25, 0.7947], ["Sn", "4c", 0.1625, 0.25, 0.5262], ["S", "4c", 0.1101, 0.25, 0.9392], ["S", "4c", 0.2785, 0.25, 0.1958], ["S", "4c", 0.447, 0.25, 0.8655]], "relaxed_in": "r²SCAN", "before_relaxation": {"source": "a calculated one from the Open Quantum Materials Database", "space_group": "Pnma", "cell": {"a": 11.137, "b": 4.136, "c": 11.463}, "sites": [["La", "4c", 0.0117, 0.25, 0.1794], ["Cu", "4c", 0.2516, 0.25, 0.7917], ["Sn", "4c", 0.1695, 0.25, 0.5142], ["S", "4c", 0.1114, 0.25, 0.9401], ["S", "4c", 0.2774, 0.25, 0.1922], ["S", "4c", 0.4497, 0.25, 0.8649]]}}, "values": {"formation_energy_eV_per_atom": -1.244, "energy_above_hull_meV_per_atom": 59, "cohesive_energy_eV_per_atom": 4.57, "band_gap_eV": 1.09, "gap_is_direct": false, "least_direct_gap_eV": 1.11, "density_g_per_cm3": 5.21, "volume_Å3_per_atom": 22.19, "magnetic_order": "none", "formation_energy_with_spin_orbit_eV_per_atom": -1.24, "band_gap_with_spin_orbit_eV": 1.06, "least_direct_gap_with_spin_orbit_eV": 1.08, "dimensions_of_bonding": 3, "is_polar": false, "nearest_neighbours_Å": {"Cu–S": 2.28, "Sn–S": 2.71, "La–S": 2.83}, "neighbours": {"La": "7 S at 2.83 to 3.03 Å", "Cu": "4 S (1 at 2.28, 1 at 2.35 and 2 at 2.39 Å) and 1 Sn at 3.23 Å [CuS₄ tetrahedron, angles 105 to 121°]", "Sn": "5 S (1 at 2.71, 2 at 2.92 and 2 at 3.03 Å) and 1 Cu at 3.23 Å [2 more S at 3.43 Å]", "S1": "1 Cu at 2.28 Å and 3 La (2 at 2.83 and 1 at 2.93 Å)", "S2": "2 Cu at 2.39 Å (121° apart), 2 Sn at 2.92 Å and 2 La at 2.98 and 3.00 Å", "S3": "1 Cu at 2.35 Å, 3 Sn (1 at 2.71 and 2 at 3.03 Å) and 2 La at 3.03 Å"}, "shortest_distances_of_other_pairs_Å": {"La–Cu": 3.62}, "lowest_mixture_of_other_formulas": [{"formula": "La3CuSnS7", "space_group": "P6_3", "share_of_atoms": 0.667, "formation_energy_eV_per_atom": -1.792, "structure_is_from": "the Materials Project"}, {"formula": "SnS", "space_group": "Pnma", "share_of_atoms": 0.222, "formation_energy_eV_per_atom": -0.488, "structure_is_from": "the Materials Project"}, {"formula": "Cu", "share_of_atoms": 0.111}], "energy_above_that_mixture_meV_per_atom": 59}, "notes_on_the_results": {"notes": ["Through its 7 S, La shares edges with 4 La, 4 Cu and 3 Sn, and corners with 2 La, 1 Cu and 4 Sn. Through its 4 S, Cu shares edges with 4 La and 1 Sn, and corners with 1 La, 2 Cu (Cu–S–Cu 121°) and 5 Sn. Through its 5 S, Sn shares edges with 3 La, 1 Cu and 4 Sn, and corners with 4 La and 5 Cu.", "The formation energy is relative to double hcp La, fcc Cu, grey Sn and orthorhombic S₈.", "No moments survive from a start with parallel spins.", "The band gap is indirect, from a point near k = (0, 0, 0.32) to the zone-boundary point k = (0, 0, 0.5). At their nearest, the two edges' k-points lie 0.10 Å⁻¹ apart. The least direct gap lies at a point near k = (0.11, 0, 0.34). Here k is in the reciprocal axes of the conventional cell."]}, "run_times": {"relaxation_and_ground_state": ["The learned potential PET-MAD, first guess at the structure, which DFT may not use (24 atoms): 10 s on 4 vCPUs (AMD EPYC).", "r²SCAN single point, 2 runs (24 atoms): 17 s (12 k-points) and 33 s (20 k-points, spin-polarised) on 4 vCPUs (Intel Xeon).", "r²SCAN single point (24 atoms, 84 k-points): 10 s on 16 vCPUs (AMD EPYC).", "r²SCAN relaxation (24 atoms, 20 k-points, 6 steps): 12 s on 16 vCPUs (AMD EPYC).", "r²SCAN single point with band energies, 3 runs (24 atoms, 20 k-points): from 9 s (bands at 22 k-points) to 15 s (bands at 46 k-points) on 16 vCPUs (AMD EPYC), summing to 35 s.", "r²SCAN single point with band energies (24 atoms, 20 k-points, bands at 12 k-points): 28 s on 4 vCPUs (Intel Xeon).", "r²SCAN+SOC single point with band energies (24 atoms, 12 k-points, bands at 14 k-points): 28 s on 16 vCPUs (AMD EPYC).", "Together these used 29 vCPU-minutes."]}}